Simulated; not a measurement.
{"formula": "YAl3", "space_group": "Pm-3m", "property": "relaxed structure and formation energy", "method": {"name": "r²SCAN", "program": "dft", "known_error": "On alloys and other crystals with few anions or none in our tests, it missed measured formation enthalpies by 0.05 eV per atom and volumes by 1.5% on average. Its competing phases and elements may have used one too. Put on one zero, their energies agreed within 0.13 meV per atom in nine of ten, but about one magnetic run in fifty ended in another state."}, "notes": ["A learned potential took the relaxation's first steps, and DFT finished it. No distortion of lower symmetry was looked for, except any that an order of spins or orbitals brings, so the crystal may be unstable against one.", "The hull is built from a list of measured and predicted phases of these elements, in the same method. Most of those were relaxed by a learned potential and then loosely by DFT, which in a few left the potential's cell as it was.", "In our tests the cohesive energies of 22 transition metals missed by 0.4 eV per atom on average, and a compound carries its elements' errors in proportion.", "The states at the Fermi level are averaged over about 0.1 eV.", "The formation energy is relative to hcp Y (ferromagnetic in r²SCAN, unlike the real metal; the moments lower it by about 40 meV per atom) and fcc Al."], "values": {"formation_energy_eV_per_atom": -0.439, "energy_above_hull_meV_per_atom": 29, "cohesive_energy_eV_per_atom": 4.16, "band_gap_eV": 0.0, "states_at_fermi_level_per_eV_per_atom": 0.27, "unenhanced_sommerfeld_coefficient_mJ_per_K2_per_mol_of_atoms": 0.65, "density_g_per_cm3": 3.69, "volume_Å3_per_atom": 19.11, "magnetic_order": "none", "dimensions_of_bonding": 3, "is_polar": false, "nearest_neighbours_Å": {"Y–Al": 3.0}, "neighbours": {"Y": "12 Al at 3.00 Å [cuboctahedron]", "Al": "4 Y at 3.00 Å and 8 Al at 3.00 Å [cuboctahedron]"}, "lowest_mixture_of_other_formulas": [{"formula": "YAl4", "space_group": "Imma", "share_of_atoms": 0.625, "formation_energy_eV_per_atom": -0.357, "structure_is_by_analogy": true}, {"formula": "YAl2", "space_group": "Fd-3m", "share_of_atoms": 0.375, "formation_energy_eV_per_atom": -0.581, "structure_is_from": "the Materials Project"}], "energy_above_that_mixture_meV_per_atom": 3}, "measured": ["Measured on YAl3 (phase not stated): density 3.613 g/cm³ (X-ray density).", "Measured on Al3Y (hexagonal, high-temperature): density 3.6 g/cm³.", "Measured on YAl3 (P63/mmc): formation enthalpy -185.6 kJ/mol, or -0.4809 eV/atom (Calvet calorimetry).", "Measured on YAl3 (P63/mmc): formation enthalpy -186 kJ/mol (give or take 0.019, at 298 K, by high-temperature Calvet calorimetry).", "Measured on YAl3 (P63/mmc): formation enthalpy -185.6 kJ/mol (Calvet calorimetry)."], "structure": {"cell": {"a": 4.244}, "sites": [["Y", "1a", 0, 0, 0], ["Al", "3c", 0, 0.5, 0.5]], "relaxed_in": "r²SCAN", "before_relaxation": {"source": "a calculated one from the Materials Project", "space_group": "Pm-3m", "cell": {"a": 4.24}, "sites": [["Y", "1a", 0, 0, 0], ["Al", "3c", 0, 0.5, 0.5]]}}, "notes_on_the_results": {"notes": ["The crystal lies 29 meV per atom above another structure of this formula, one from the Materials Project in space group P6_3/mmc. That structure has a formation energy of −0.468 eV per atom and 19.6 Å³ per atom, and is listed with 8 atoms in its primitive cell. On its own mesh of k-points, that structure's gap is zero in r²SCAN. The Materials Project or the COD lists a sample in that space group.", "No moments survive from a start with parallel spins."]}, "run_times": {"relaxation_and_ground_state": ["The learned potential PET-MAD, first guess at the structure, which DFT may not use (4 atoms): 13 s on 4 vCPUs (Intel Xeon).", "r²SCAN single point, 3 runs (4 atoms): from 3 s (500 k-points, light settings) to 4 s (500 k-points, spin-polarised, light settings) on 4 vCPUs (AMD EPYC), summing to 11 s.", "r²SCAN relaxation, 2 runs (4 atoms, 4 steps): 4 s (500 k-points) and 6 s (2,916 k-points) on 4 vCPUs (AMD EPYC).", "r²SCAN single point with band energies (4 atoms, 9×9×9 k-mesh, bands at 118 k-points): 4 s on 4 vCPUs (AMD EPYC).", "Together these used 2.5 vCPU-minutes."]}}